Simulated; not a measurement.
{"material": "Sc₃Si₅ on BP(001)", "family": "semiconductors under one contact", "design": {"semiconductor": "BP", "face": "(001)", "contact": "Sc3Si5"}, "name": "Sc₃Si₅ on BP(001)", "semiconductor": "BP", "semiconductor_face": "(001)", "contact": "Sc3Si5", "contact_structure": "AlB₂ type with ordered vacancies", "contact_space_group": "P-62m", "spin": "none, so any magnetic order is left out", "terminating_element": null, "segregated_element": null, "method": "Periodic cells of alternating semiconductor and contact, each with two interfaces and its own orientation of the contact, which takes the strain. The learned potential PET-MAD chose each cell's endings and arrangement. Our DFT code then relaxed all but the semiconductor's middle in r²SCAN (PAW, 480 eV). A barrier joins r²SCAN's Fermi level to the bulk's HSE06 band edges through the electrostatic potential in that middle, with spin–orbit coupling in the valence edge. It and the interface energy are means of the cell's two interfaces. The interface energy is against the bulk semiconductor and the strained contact, whose strain energy is the learned potential's, at the chemical potentials given, which are in the middle of any range that is left free, and against the pure element for any added atoms. That with no reservoir has each cell at the potentials that favour it least, of those that the two crystals allow. A relaxation has settled once its forces are under 0.12 eV/Å and the next step promises under 0.03 eV, or once they are under 0.35 eV/Å and two steps have gained under 0.03 eV.", "check_against_measurements": {"summary": "The calculated electron barriers were compared with 84 published values, for cleanly laid metals and a few silicides on 16 semiconductors, and their difference between two semiconductors under one contact was 0.42 eV off (root mean square), or 0.38 eV without two partly finished cases. Diamond, SiC, GaN and ZnO were then set aside, as their barriers had been 0.6 to 1.2 eV off in separate checks of changing the contact, and on the other eleven it was 0.30 eV off, against 0.58 eV for predicting none, with barriers that were 0.16 eV too low on average, and nearly 0.4 eV on ZnS, ZnTe and CdTe. The difference between two contacts on one III–V crystal was worse than predicting none, and so was that between two nitrides or other such compounds on Si or Ge. On Ge, counting a later comparison, six of the seven contacts that were calculated under 0.35 eV measure 0.49 to 0.60. The ordered alloys, InAs, GaSb, AlSb, AlP, BP, BAs, BeTe, CdSe, the polar faces of CdS, compound contacts on any of these but Si and Ge, hole barriers, interface energies and the effect of changing the face are unchecked.", "properties": {"electron barrier": {"bar": "missed, with an error in a change of 0.42 eV, against a bar of 0.40 and 1.50 for predicting no change, once two partly finished cases are counted", "least_change_taken_as_resolved": "0.45 eV"}}, "failed": {"a barrier's change between two contacts on one III–V crystal": "an error in a change of 0.22 eV, against a bar of 0.40 and 0.17 for predicting no change", "a barrier's change between two nitrides or other such compounds on Si or Ge": "an error in a change of 0.36 eV, against a bar of 0.40 and 0.26 for predicting no change"}}, "notes": ["every interface is clean and at 0 K; the search lets the outer 3 to 4 Å of each crystal mix, which for a reactive metal can take up most or all of the contact, as that may be only 11 Å thick", "the search is short and can miss the lowest arrangement, and the barriers have no image lowering or band bending", "the k-mesh is shifted to leave out the zone's centre, so states at a band's very edge aren't sampled; a negative barrier means that the Fermi level lies in the band, and its size is rough", "VASP supplied the band edges' small steps from the k-mesh to the true extrema, and the spin–orbit shift"], "caution": "Some of these results are doubtful; see the notes after them.", "electron_barrier_eV": 0.81, "hole_barrier_eV": 1.13, "hse06_band_gap_eV": 1.95, "interface_energy_J_per_m2": 0.87, "interface_energy_with_no_reservoir_J_per_m2": 1.88, "values_are": "means over the cells", "cells_without_a_result": 0, "barrier_standard_error_eV": 0.11, "barrier_standard_error_is": "from these cells' scatter", "chemical_potentials_against_the_elements_eV": {"B": -0.48, "P": -0.48, "Sc": -0.86, "Si": -0.51}, "cells": [{"contact_face": "(10-10)", "contact_strains_percent": [1.3, -3.4], "area_angstrom2": 71.9, "formula": "B70P77Sc29Si39", "electron_barrier_eV": 0.92, "hole_barrier_eV": 1.02, "interface_energy_J_per_m2": 0.87, "k_mesh": [4, 4, 1], "largest_force_eV_per_angstrom": 0.052, "relaxation_settled": true, "thickest_mixed_layer_angstrom": 0.0, "contact_atoms": 68, "contact_atoms_over_3.6_angstrom_from_the_semiconductors": 54, "structure_from_the_learned_potential": {"lattice_angstrom": [[3.205, 6.409, 0.0], [-9.614, 3.205, 0.0], [-4.634, -1.074, 41.114]], "species": ["Sc", "Sc", "Sc", "Si", "Si", "Si", "Si", "Si", "Si", "Sc", "Sc", "Si", "Sc", "Sc", "P", "P", "P", "P", "P", "P", "P", "B", "B", "B", "B", "B", "B", "B", "P", "P", "P", "P", "P", "P", "P", "B", "B", "B", "B", "B", "B", "B", "P", "P", "P", "P", "P", "P", "P", "B", "B", "B", "B", "B", "B", "B", "P", "P", "P", "P", "P", "P", "P", "B", "B", "B", "B", "B", "B", "B", "P", "P", "P", "P", "P", "P", "P", "B", "B", "B", "B", "B", "B", "B", "P", "P", "P", "P", "P", "P", "P", "B", "B", "B", "B", "B", "B", "B", "P", "P", "P", "P", "P", "P", "P", "B", "B", "B", "B", "B", "B", "B", "P", "P", "P", "P", "P", "P", "P", "B", "B", "B", "B", "B", "B", "B", "P", "P", "P", "P", "P", "P", "P", "B", "B", "B", "B", "B", "B", "B", "P", "P", "P", "P", "P", "P", "P", "B", "B", "B", "B", "B", "B", "B", "P", "P", "P", "P", "P", "P", "P", "Sc", "Si", "Sc", "Si", "Sc", "Sc", "Si", "Si", "Si", "Sc", "Sc", "Sc", "Si", "Si", "Si", "Sc", "Sc", "Sc", "Si", "Si", "Si", "Si", "Si", "Si", "Si", "Si", "Si", "Sc", "Sc", "Sc", "Sc", "Sc", "Sc", "Si", "Si", "Si", "Si", "Si", "Si", "Sc", "Sc", "Sc", "Si", "Si", "Si", "Si", "Si", "Si", "Si", "Si", "Si", "Sc", "Sc", "Sc"], "cartesian_positions_angstrom": [[-0.926, 1.818, -16.472], [-5.202, 8.303, -16.502], [-3.182, 4.947, -16.339], [-7.902, 4.494, -16.086], [-2.557, 7.5, -15.98], [-0.5, 4.419, -15.922], [-5.886, 5.695, -15.928], [1.565, 5.66, -15.804], [-3.653, 2.258, -15.768], [-5.966, 3.351, -14.543], [1.585, 3.371, -14.24], [-6.174, 9.379, -14.14], [-4.59, 6.749, -13.8], [-1.821, 3.181, -13.679], [0.066, 1.613, -12.652], [-3.254, 4.891, -12.564], [-3.225, 1.178, -12.527], [0.01, 5.209, -12.521], [-6.406, 4.682, -12.443], [-6.468, 7.885, -12.437], [-3.143, 8.268, -12.42], [-1.587, 1.538, -11.424], [-1.618, 4.872, -11.398], [-8.022, 4.804, -11.356], [-4.792, 8.015, -11.336], [-4.799, 4.809, -11.326], [-1.565, 7.976, -11.326], [1.561, 4.836, -11.308], [-1.593, 3.205, -10.292], [1.569, 3.202, -10.219], [-4.754, 3.192, -10.21], [-8.033, 3.208, -10.201], [-4.798, 6.41, -10.19], [1.641, 6.422, -10.183], [-1.636, 6.411, -10.18], [-6.395, 3.198, -9.096], [-0.016, 3.2, -9.094], [-3.175, 3.21, -9.089], [-6.419, 6.415, -9.086], [0.001, 6.416, -9.082], [-3.213, 6.408, -9.046], [-9.605, 3.208, -9.043], [-6.407, 4.804, -7.954], [-0.003, 4.806, -7.95], [-3.196, 1.608, -7.945], [-3.195, 4.801, -7.936], [-3.204, 8.018, -7.936], [-0.003, 1.611, -7.934], [-6.412, 8.007, -7.932], [-4.805, 4.802, -6.81], [-4.802, 1.609, -6.807], [-8.008, 4.81, -6.809], [1.598, 4.803, -6.805], [-1.597, 4.809, -6.802], [-4.806, 8.012, -6.802], [-1.602, 1.604, -6.8], [-1.6, 3.206, -5.668], [-1.598, 6.413, -5.673], [-8.009, 6.408, -5.67], [1.601, 6.408, -5.671], [-4.808, 3.206, -5.67], [-4.804, 6.406, -5.673], [-8.013, 3.206, -5.672], [-0.001, 0.0, -4.535], [0.002, 3.204, -4.533], [-6.41, 3.205, -4.535], [-6.406, 6.409, -4.535], [0.001, 6.41, -4.534], [-3.204, 3.206, -4.534], [-3.202, 6.409, -4.536], [0.0, 1.602, -3.399], [0.0, 4.807, -3.399], [-6.409, 4.807, -3.399], [-6.409, 8.012, -3.399], [-3.205, 1.602, -3.399], [-3.205, 4.807, -3.399], [-3.205, 8.012, -3.399], [-4.807, 8.012, -2.266], [-8.012, 4.807, -2.266], [-4.807, 1.602, -2.266], [-4.807, 4.807, -2.266], [1.602, 4.807, -2.266], [-1.602, 1.602, -2.266], [-1.602, 4.807, -2.266], [-8.012, 3.205, -1.133], [-8.012, 6.409, -1.133], [-4.807, 3.205, -1.133], [-4.807, 6.409, -1.133], [1.602, 6.409, -1.133], [-1.602, 3.205, -1.133], [-1.602, 6.409, -1.133], [-3.205, 6.409, 0.0], [-6.409, 3.205, 0.0], [0.0, 6.409, 0.0], [-3.205, 3.205, 0.0], [-6.409, 6.409, 0.0], [-9.614, 3.205, 0.0], [0.0, 3.205, 0.0], [-3.205, 8.012, 1.133], [-6.409, 4.807, 1.133], [-3.205, 1.602, 1.133], [-3.205, 4.807, 1.133], [-6.409, 8.012, 1.133], [0.0, 1.602, 1.133], [0.0, 4.807, 1.133], [-1.602, 4.807, 2.266], [-4.807, 1.602, 2.266], [1.602, 4.807, 2.266], [-1.602, 1.602, 2.266], [-4.807, 4.807, 2.266], [-4.807, 8.012, 2.266], [-8.012, 4.807, 2.266], [-1.602, 6.409, 3.399], [-4.807, 3.205, 3.399], [1.602, 6.409, 3.399], [-1.602, 3.205, 3.399], [-4.807, 6.409, 3.399], [-8.012, 3.205, 3.399], [1.602, 3.205, 3.399], [0.001, 3.194, 4.545], [0.008, 6.39, 4.538], [-6.415, 6.429, 4.536], [-9.619, 3.215, 4.549], [-3.202, 3.187, 4.528], [-3.205, 6.413, 4.516], [-6.41, 3.217, 4.528], [-0.001, 4.784, 5.682], [-3.187, 1.575, 5.672], [-6.422, 8.029, 5.689], [-0.008, 1.604, 5.709], [-3.198, 4.803, 5.63], [-3.204, 8.016, 5.648], [-6.421, 4.83, 5.658], [-4.795, 4.836, 6.737], [-1.596, 7.97, 6.765], [-1.621, 4.767, 6.783], [-4.8, 8.063, 6.792], [-8.003, 4.829, 6.839], [1.586, 4.812, 6.854], [-1.611, 1.58, 6.872], [-4.799, 3.209, 7.796], [-4.763, 6.452, 7.869], [-1.606, 6.337, 7.909], [-7.992, 3.247, 7.977], [-1.654, 3.21, 7.991], [1.601, 3.216, 8.018], [1.568, 6.373, 8.04], [-6.31, 3.21, 8.987], [-3.194, 6.394, 9.035], [-3.326, 3.197, 9.052], [-6.28, 6.419, 9.064], [-6.387, 9.601, 9.135], [-0.095, 6.348, 9.164], [-0.078, 3.268, 9.181], [-2.808, 8.029, 10.066], [-5.935, 4.767, 10.119], [-3.724, 1.589, 10.184], [-0.384, 1.593, 10.206], [-3.572, 4.803, 10.217], [-6.09, 8.013, 10.288], [-0.178, 4.817, 10.458], [-7.893, 6.279, 10.992], [-4.27, 8.148, 11.86], [-2.632, 2.666, 12.248], [0.003, 1.778, 12.376], [2.415, 5.652, 12.482], [-4.874, 5.501, 12.463], [-7.15, 6.499, 13.713], [0.282, 6.687, 13.832], [-4.935, 3.264, 13.829], [-0.261, 4.019, 13.872], [-7.728, 3.83, 13.903], [-2.501, 7.114, 13.949], [-2.982, 4.519, 14.318], [-5.201, 7.705, 14.357], [-0.888, 1.396, 14.52], [-5.286, 5.377, 15.768], [2.141, 5.397, 15.776], [-3.156, 2.233, 15.831], [-6.205, 2.603, 15.814], [1.22, 2.587, 15.758], [-0.901, 5.847, 15.788], [-2.907, 4.609, 17.042], [-5.069, 7.787, 17.018], [-0.82, 1.356, 17.141], [-4.925, 3.397, 17.651], [-7.084, 6.585, 17.612], [0.374, 6.585, 17.658], [-2.427, 7.155, 17.764], [-7.76, 3.939, 17.731], [-0.286, 3.943, 17.742], [-5.094, 5.555, 19.324], [2.382, 5.541, 19.338], [-2.953, 2.34, 19.357], [-2.325, 4.964, 19.435], [-4.455, 8.179, 19.419], [-0.163, 1.76, 19.44], [-0.315, 6.162, 19.909], [-5.636, 2.963, 19.911], [-7.767, 6.159, 19.885], [-2.612, 7.033, 21.276], [-7.906, 3.822, 21.275], [-0.44, 3.834, 21.261], [-3.682, 4.173, 21.288], [-5.778, 7.366, 21.292], [-1.517, 0.969, 21.277], [-0.29, 6.197, 22.67], [-5.658, 2.942, 22.806], [-7.738, 6.156, 22.75], [-2.299, 4.966, 23.092], [-4.463, 8.157, 23.109], [-0.131, 1.773, 23.025], [-2.964, 2.364, 23.226], [-5.094, 5.511, 23.31], [2.374, 5.544, 23.238]]}, "structure_relaxed_in_r2scan": {"lattice_angstrom": [[3.205, 6.409, 0.0], [-9.614, 3.205, 0.0], [-4.482, -0.963, 41.132]], "species": ["Sc", "Sc", "Sc", "Si", "Si", "Si", "Si", "Si", "Si", "Sc", "Sc", "Si", "Sc", "Sc", "P", "P", "P", "P", "P", "P", "P", "B", "B", "B", "B", "B", "B", "B", "P", "P", "P", "P", "P", "P", "P", "B", "B", "B", "B", "B", "B", "B", "P", "P", "P", "P", "P", "P", "P", "B", "B", "B", "B", "B", "B", "B", "P", "P", "P", "P", "P", "P", "P", "B", "B", "B", "B", "B", "B", "B", "P", "P", "P", "P", "P", "P", "P", "B", "B", "B", "B", "B", "B", "B", "P", "P", "P", "P", "P", "P", "P", "B", "B", "B", "B", "B", "B", "B", "P", "P", "P", "P", "P", "P", "P", "B", "B", "B", "B", "B", "B", "B", "P", "P", "P", "P", "P", "P", "P", "B", "B", "B", "B", "B", "B", "B", "P", "P", "P", "P", "P", "P", "P", "B", "B", "B", "B", "B", "B", "B", "P", "P", "P", "P", "P", "P", "P", "B", "B", "B", "B", "B", "B", "B", "P", "P", "P", "P", "P", "P", "P", "Sc", "Si", "Sc", "Si", "Sc", "Sc", "Si", "Si", "Si", "Sc", "Sc", "Sc", "Si", "Si", "Si", "Sc", "Sc", "Sc", "Si", "Si", "Si", "Si", "Si", "Si", "Si", "Si", "Si", "Sc", "Sc", "Sc", "Sc", "Sc", "Sc", "Si", "Si", "Si", "Si", "Si", "Si", "Sc", "Sc", "Sc", "Si", "Si", "Si", "Si", "Si", "Si", "Si", "Si", "Si", "Sc", "Sc", "Sc"], "cartesian_positions_angstrom": [[-1.095, 1.667, -16.492], [-5.388, 8.223, -16.499], [-3.316, 4.87, -16.487], [-8.055, 4.448, -16.063], [-2.706, 7.417, -16.001], [-0.662, 4.305, -15.992], [-5.981, 5.588, -15.909], [1.377, 5.512, -15.854], [-3.821, 2.178, -15.781], [-6.186, 3.255, -14.492], [1.536, 3.349, -14.225], [-6.012, 9.618, -14.147], [-4.654, 6.604, -13.742], [-1.91, 3.073, -13.74], [0.096, 1.678, -12.588], [-3.217, 4.832, -12.498], [-3.218, 1.175, -12.472], [0.013, 5.196, -12.501], [-6.404, 4.765, -12.457], [-6.466, 8.023, -12.483], [-3.144, 8.099, -12.423], [-1.577, 1.555, -11.403], [-1.592, 4.872, -11.369], [-7.993, 4.841, -11.335], [-4.8, 8.017, -11.354], [-4.798, 4.817, -11.338], [-1.567, 7.965, -11.313], [1.577, 4.852, -11.32], [-1.578, 3.213, -10.27], [1.59, 3.232, -10.206], [-4.769, 3.191, -10.219], [-8.011, 3.217, -10.212], [-4.805, 6.418, -10.191], [1.651, 6.427, -10.18], [-1.618, 6.409, -10.158], [-6.392, 3.198, -9.091], [-0.002, 3.208, -9.083], [-3.177, 3.211, -9.094], [-6.41, 6.423, -9.072], [0.016, 6.42, -9.069], [-3.212, 6.415, -9.045], [-9.589, 3.213, -9.05], [-6.405, 4.808, -7.949], [0.007, 4.81, -7.941], [-3.19, 1.614, -7.942], [-3.196, 4.804, -7.936], [-3.201, 8.02, -7.93], [0.008, 1.614, -7.932], [-6.399, 8.015, -7.927], [-4.803, 4.802, -6.808], [-4.798, 1.612, -6.805], [-8.003, 4.811, -6.803], [1.607, 4.807, -6.801], [-1.595, 4.812, -6.803], [-4.8, 8.015, -6.795], [-1.595, 1.608, -6.801], [-1.597, 3.209, -5.667], [-1.597, 6.414, -5.671], [-8.005, 6.411, -5.667], [1.604, 6.411, -5.669], [-4.804, 3.207, -5.667], [-4.801, 6.408, -5.67], [-8.009, 3.208, -5.666], [0.002, 0.001, -4.533], [0.004, 3.205, -4.533], [-6.408, 3.206, -4.532], [-6.405, 6.409, -4.534], [0.002, 6.41, -4.534], [-3.202, 3.207, -4.533], [-3.201, 6.41, -4.535], [0.0, 1.602, -3.399], [0.0, 4.807, -3.399], [-6.409, 4.807, -3.399], [-6.409, 8.012, -3.399], [-3.205, 1.602, -3.399], [-3.205, 4.807, -3.399], [-3.205, 8.012, -3.399], [-4.807, 8.012, -2.266], [-8.012, 4.807, -2.266], [-4.807, 1.602, -2.266], [-4.807, 4.807, -2.266], [1.602, 4.807, -2.266], [-1.602, 1.602, -2.266], [-1.602, 4.807, -2.266], [-8.012, 3.205, -1.133], [-8.012, 6.409, -1.133], [-4.807, 3.205, -1.133], [-4.807, 6.409, -1.133], [1.602, 6.409, -1.133], [-1.602, 3.205, -1.133], [-1.602, 6.409, -1.133], [-3.205, 6.409, 0.0], [-6.409, 3.205, 0.0], [0.0, 6.409, 0.0], [-3.205, 3.205, 0.0], [-6.409, 6.409, 0.0], [-9.614, 3.205, 0.0], [0.0, 3.205, 0.0], [-3.205, 8.012, 1.133], [-6.409, 4.807, 1.133], [-3.205, 1.602, 1.133], [-3.205, 4.807, 1.133], [-6.409, 8.012, 1.133], [0.0, 1.602, 1.133], [0.0, 4.807, 1.133], [-1.602, 4.807, 2.266], [-4.807, 1.602, 2.266], [1.602, 4.807, 2.266], [-1.602, 1.602, 2.266], [-4.807, 4.807, 2.266], [-4.807, 8.012, 2.266], [-8.012, 4.807, 2.266], [-1.602, 6.409, 3.399], [-4.807, 3.205, 3.399], [1.602, 6.409, 3.399], [-1.602, 3.205, 3.399], [-4.807, 6.409, 3.399], [-8.012, 3.205, 3.399], [1.602, 3.205, 3.399], [0.002, 3.196, 4.544], [0.009, 6.394, 4.538], [-6.414, 6.427, 4.534], [-9.617, 3.214, 4.55], [-3.2, 3.191, 4.528], [-3.202, 6.412, 4.514], [-6.408, 3.216, 4.528], [0.005, 4.786, 5.683], [-3.183, 1.58, 5.671], [-6.417, 8.026, 5.688], [0.0, 1.607, 5.708], [-3.193, 4.808, 5.63], [-3.197, 8.014, 5.643], [-6.415, 4.832, 5.657], [-4.79, 4.84, 6.733], [-1.591, 7.974, 6.76], [-1.616, 4.771, 6.783], [-4.788, 8.051, 6.785], [-7.994, 4.828, 6.837], [1.595, 4.81, 6.853], [-1.602, 1.585, 6.868], [-4.787, 3.217, 7.788], [-4.758, 6.448, 7.874], [-1.595, 6.342, 7.909], [-7.975, 3.233, 7.957], [-1.648, 3.214, 7.986], [1.604, 3.216, 8.014], [1.585, 6.376, 8.033], [-6.3, 3.211, 8.972], [-3.185, 6.398, 9.036], [-3.319, 3.208, 9.044], [-6.281, 6.42, 9.067], [-6.355, 9.579, 9.121], [-0.064, 6.348, 9.158], [-0.078, 3.265, 9.166], [-2.795, 8.032, 10.048], [-5.926, 4.767, 10.099], [-3.693, 1.603, 10.147], [-0.276, 1.571, 10.178], [-3.554, 4.818, 10.203], [-6.07, 8.003, 10.3], [-0.187, 4.818, 10.437], [-7.906, 6.254, 11.02], [-4.248, 8.173, 11.895], [-2.758, 2.524, 12.411], [-0.103, 1.792, 12.385], [2.371, 5.649, 12.485], [-4.914, 5.507, 12.472], [-7.236, 6.468, 13.699], [0.245, 6.644, 13.882], [-5.026, 3.262, 13.839], [-0.346, 4.009, 13.842], [-7.787, 3.803, 13.903], [-2.551, 7.096, 13.952], [-3.028, 4.514, 14.318], [-5.302, 7.689, 14.274], [-0.92, 1.381, 14.588], [-5.36, 5.364, 15.763], [2.074, 5.369, 15.784], [-3.259, 2.2, 15.844], [-6.236, 2.591, 15.828], [1.202, 2.59, 15.742], [-0.968, 5.807, 15.81], [-2.953, 4.613, 17.065], [-5.105, 7.789, 17.047], [-0.884, 1.335, 17.183], [-4.978, 3.404, 17.656], [-7.12, 6.582, 17.614], [0.322, 6.567, 17.646], [-2.444, 7.162, 17.805], [-7.8, 3.96, 17.762], [-0.303, 3.928, 17.772], [-5.117, 5.56, 19.297], [2.36, 5.551, 19.29], [-2.969, 2.339, 19.306], [-2.357, 4.96, 19.418], [-4.493, 8.179, 19.412], [-0.201, 1.767, 19.45], [-0.343, 6.162, 19.903], [-5.678, 2.962, 19.916], [-7.804, 6.153, 19.877], [-2.674, 6.994, 21.272], [-7.977, 3.804, 21.267], [-0.503, 3.827, 21.257], [-3.669, 4.168, 21.268], [-5.795, 7.363, 21.288], [-1.536, 0.953, 21.271], [-0.346, 6.179, 22.722], [-5.691, 2.909, 22.804], [-7.763, 6.17, 22.742], [-2.338, 4.953, 23.074], [-4.491, 8.138, 23.105], [-0.17, 1.802, 23.035], [-2.98, 2.36, 23.24], [-5.106, 5.502, 23.338], [2.348, 5.567, 23.284]]}}, {"contact_face": "(10-11)", "contact_strains_percent": [1.7, -4.3], "area_angstrom2": 41.1, "formula": "B40P44Sc14Si16", "electron_barrier_eV": 0.7, "hole_barrier_eV": 1.25, "interface_energy_J_per_m2": 0.87, "rough_electron_barriers_at_the_semiconductors_upper_and_lower_faces_from_the_field_in_its_middle_eV": [0.63, 0.77], "k_mesh": [6, 4, 1], "largest_force_eV_per_angstrom": 0.106, "relaxation_settled": true, "thickest_mixed_layer_angstrom": 0.0, "contact_atoms": 30, "contact_atoms_over_3.6_angstrom_from_the_semiconductors": 22, "structure_from_the_learned_potential": {"lattice_angstrom": [[-6.409, 0.0, 0.0], [-3.205, -6.409, 0.0], [0.296, -1.26, 37.668]], "species": ["Sc", "Si", "Sc", "Si", "Si", "Sc", "Sc", "Sc", "P", "P", "P", "P", "B", "B", "B", "B", "P", "P", "P", "P", "B", "B", "B", "B", "P", "P", "P", "P", "B", "B", "B", "B", "P", "P", "P", "P", "B", "B", "B", "B", "P", "P", "P", "P", "B", "B", "B", "B", "P", "P", "P", "P", "B", "B", "B", "B", "P", "P", "P", "P", "B", "B", "B", "B", "P", "P", "P", "P", "B", "B", "B", "B", "P", "P", "P", "P", "B", "B", "B", "B", "P", "P", "P", "P", "B", "B", "B", "B", "P", "P", "P", "P", "Sc", "Sc", "Si", "Sc", "Si", "Si", "Sc", "Si", "Sc", "Si", "Si", "Sc", "Si", "Si", "Sc", "Si", "Sc", "Si", "Si", "Sc", "Si", "Si"], "cartesian_positions_angstrom": [[-0.397, -0.9, -14.894], [-6.365, -3.491, -14.09], [-6.712, -6.158, -14.089], [-2.356, -2.35, -13.526], [-4.708, -1.938, -13.411], [-4.127, -4.527, -12.58], [-6.548, -1.8, -11.507], [-3.259, -1.606, -11.083], [-4.734, -6.256, -10.326], [-8.04, -6.008, -10.259], [-4.844, -3.367, -10.224], [-8.022, -3.612, -10.192], [-6.387, -6.331, -9.13], [-3.199, -6.352, -9.087], [-6.426, -3.269, -9.057], [-3.222, -3.26, -9.062], [-3.195, -1.586, -7.996], [-6.404, -1.597, -7.992], [-6.389, -4.82, -7.885], [-3.228, -4.811, -7.876], [-4.806, -1.603, -6.84], [-1.592, -1.587, -6.838], [-8.011, -4.812, -6.787], [-4.808, -4.81, -6.756], [-4.806, -3.192, -5.666], [-1.599, -3.193, -5.679], [-1.602, -0.011, -5.658], [-4.809, -0.01, -5.671], [-3.203, -6.416, -4.531], [-6.411, -6.416, -4.532], [-6.409, -3.195, -4.536], [-3.201, -3.197, -4.537], [-3.205, -4.807, -3.399], [-6.409, -4.807, -3.399], [-6.409, -1.602, -3.399], [-3.205, -1.602, -3.399], [-4.807, -1.602, -2.266], [-1.602, -1.602, -2.266], [-4.807, -4.807, -2.266], [-8.012, -4.807, -2.266], [-4.807, 0.0, -1.133], [-1.602, 0.0, -1.133], [-4.807, -3.205, -1.133], [-1.602, -3.205, -1.133], [-3.205, -3.205, 0.0], [-6.409, -3.205, 0.0], [0.0, 0.0, 0.0], [-3.205, 0.0, 0.0], [-3.205, -1.602, 1.133], [-6.409, -1.602, 1.133], [-3.205, -4.807, 1.133], [-6.409, -4.807, 1.133], [-8.012, -4.807, 2.266], [-4.807, -4.807, 2.266], [-4.807, -1.602, 2.266], [-1.602, -1.602, 2.266], [-1.602, -3.205, 3.399], [-4.807, -3.205, 3.399], [-4.807, 0.0, 3.399], [-1.602, 0.0, 3.399], [-3.205, 0.001, 4.536], [-0.0, -0.001, 4.536], [-3.204, -3.204, 4.536], [-6.41, -3.206, 4.533], [-6.412, -4.805, 5.67], [-3.206, -4.807, 5.672], [-3.207, -1.6, 5.672], [-6.411, -1.607, 5.667], [-4.812, -4.806, 6.805], [-1.6, -1.603, 6.804], [-4.813, -1.605, 6.805], [-8.011, -4.807, 6.807], [-4.805, -6.409, 7.936], [-4.812, -0.006, 7.938], [-1.608, -3.203, 7.941], [-4.807, -3.204, 7.944], [-3.204, -0.029, 9.059], [-6.416, -3.204, 9.073], [-3.208, -6.372, 9.08], [-3.204, -3.213, 9.089], [-6.414, -4.85, 10.154], [-6.411, -1.558, 10.186], [-3.204, -1.631, 10.234], [-3.206, -4.775, 10.268], [-4.873, -4.812, 11.33], [-4.843, -1.584, 11.353], [-7.954, -4.839, 11.358], [-1.566, -1.561, 11.388], [-7.52, -3.239, 12.438], [-5.189, -3.225, 12.443], [-4.826, -6.352, 12.547], [-8.043, -6.377, 12.572], [-3.259, -1.851, 13.436], [-6.502, -0.788, 14.403], [-7.8, -3.415, 14.753], [-6.739, -5.802, 15.304], [-4.479, -1.928, 15.867], [-2.098, -1.555, 16.085], [-3.244, -4.181, 16.606], [-5.913, -0.378, 16.96], [-6.503, -2.978, 17.393], [-5.205, -5.764, 17.636], [-7.571, -5.376, 18.027], [-3.496, -1.468, 18.531], [-4.472, -3.978, 19.083], [-2.05, -3.635, 19.337], [-3.306, -6.355, 19.656], [-6.091, -2.561, 20.114], [-6.521, -5.146, 20.685], [-2.079, -1.425, 20.928], [-4.478, -1.13, 21.16], [-3.475, -3.656, 21.689], [-4.416, -6.111, 22.336], [-8.426, -5.771, 22.764]]}, "structure_relaxed_in_r2scan": {"lattice_angstrom": [[-6.409, 0.0, 0.0], [-3.205, -6.409, 0.0], [0.273, -1.394, 37.716]], "species": ["Sc", "Si", "Sc", "Si", "Si", "Sc", "Sc", "Sc", "P", "P", "P", "P", "B", "B", "B", "B", "P", "P", "P", "P", "B", "B", "B", "B", "P", "P", "P", "P", "B", "B", "B", "B", "P", "P", "P", "P", "B", "B", "B", "B", "P", "P", "P", "P", "B", "B", "B", "B", "P", "P", "P", "P", "B", "B", "B", "B", "P", "P", "P", "P", "B", "B", "B", "B", "P", "P", "P", "P", "B", "B", "B", "B", "P", "P", "P", "P", "B", "B", "B", "B", "P", "P", "P", "P", "B", "B", "B", "B", "P", "P", "P", "P", "Sc", "Sc", "Si", "Sc", "Si", "Si", "Sc", "Si", "Sc", "Si", "Si", "Sc", "Si", "Si", "Sc", "Si", "Sc", "Si", "Si", "Sc", "Si", "Si"], "cartesian_positions_angstrom": [[-0.412, -0.788, -14.997], [-6.326, -3.374, -14.283], [-6.722, -6.029, -14.185], [-2.395, -2.213, -13.636], [-4.736, -1.806, -13.474], [-4.112, -4.415, -12.72], [-6.754, -1.992, -11.845], [-3.348, -1.573, -11.167], [-4.701, -6.366, -10.332], [-8.026, -5.996, -10.199], [-4.876, -3.319, -10.236], [-8.015, -3.62, -10.16], [-6.361, -6.346, -9.122], [-3.191, -6.37, -9.073], [-6.426, -3.272, -9.034], [-3.235, -3.262, -9.072], [-3.19, -1.595, -7.992], [-6.398, -1.605, -7.98], [-6.377, -4.83, -7.885], [-3.238, -4.82, -7.888], [-4.798, -1.607, -6.832], [-1.591, -1.596, -6.832], [-8.012, -4.819, -6.793], [-4.805, -4.814, -6.746], [-4.801, -3.194, -5.662], [-1.598, -3.201, -5.682], [-1.6, -0.017, -5.657], [-4.808, -0.012, -5.672], [-3.202, -6.419, -4.529], [-6.41, -6.415, -4.531], [-6.409, -3.196, -4.535], [-3.197, -3.201, -4.534], [-3.205, -4.807, -3.399], [-6.409, -4.807, -3.399], [-6.409, -1.602, -3.399], [-3.205, -1.602, -3.399], [-4.807, -1.602, -2.266], [-1.602, -1.602, -2.266], [-4.807, -4.807, -2.266], [-8.012, -4.807, -2.266], [-4.807, 0.0, -1.133], [-1.602, 0.0, -1.133], [-4.807, -3.205, -1.133], [-1.602, -3.205, -1.133], [-3.205, -3.205, 0.0], [-6.409, -3.205, 0.0], [0.0, 0.0, 0.0], [-3.205, 0.0, 0.0], [-3.205, -1.602, 1.133], [-6.409, -1.602, 1.133], [-3.205, -4.807, 1.133], [-6.409, -4.807, 1.133], [-8.012, -4.807, 2.266], [-4.807, -4.807, 2.266], [-4.807, -1.602, 2.266], [-1.602, -1.602, 2.266], [-1.602, -3.205, 3.399], [-4.807, -3.205, 3.399], [-4.807, 0.0, 3.399], [-1.602, 0.0, 3.399], [-3.204, 0.002, 4.537], [0.001, 0.001, 4.537], [-3.204, -3.204, 4.539], [-6.409, -3.204, 4.534], [-6.407, -4.803, 5.67], [-3.202, -4.807, 5.675], [-3.203, -1.599, 5.675], [-6.407, -1.605, 5.669], [-4.808, -4.802, 6.808], [-1.595, -1.6, 6.809], [-4.809, -1.603, 6.809], [-8.004, -4.805, 6.812], [-4.801, -6.404, 7.941], [-4.806, -0.002, 7.944], [-1.597, -3.2, 7.948], [-4.8, -3.203, 7.95], [-3.199, -0.026, 9.07], [-6.404, -3.202, 9.081], [-3.204, -6.371, 9.086], [-3.196, -3.207, 9.095], [-6.402, -4.845, 10.175], [-6.397, -1.559, 10.185], [-3.194, -1.625, 10.238], [-3.194, -4.773, 10.27], [-4.854, -4.823, 11.346], [-4.838, -1.572, 11.349], [-7.948, -4.838, 11.377], [-1.544, -1.565, 11.375], [-7.512, -3.226, 12.452], [-5.177, -3.212, 12.424], [-4.793, -6.369, 12.535], [-8.022, -6.363, 12.59], [-3.238, -1.761, 13.46], [-6.476, -0.908, 14.331], [-7.844, -3.395, 14.744], [-6.846, -5.798, 15.362], [-4.473, -1.947, 15.858], [-2.079, -1.477, 16.094], [-3.246, -4.163, 16.624], [-5.959, -0.393, 16.912], [-6.506, -3.036, 17.356], [-5.237, -5.737, 17.644], [-7.627, -5.398, 18.028], [-3.567, -1.476, 18.499], [-4.46, -3.979, 19.088], [-2.066, -3.625, 19.343], [-3.309, -6.35, 19.64], [-6.098, -2.571, 20.063], [-6.499, -5.198, 20.618], [-2.111, -1.45, 20.871], [-4.502, -1.154, 21.153], [-3.557, -3.676, 21.681], [-4.442, -6.158, 22.308], [-8.48, -5.812, 22.658]]}}], "notes_on_the_results": {"notes": ["in cells 1 and 2 the two interfaces together are rich in the semiconductor's anions, as the search could choose among a face's endings and add atoms; a real contact with fewer to draw on could have another barrier", "the search could add or remove atoms at the chemical potentials given, as if from a reservoir, and the interface energy includes what that gained; had the two crystals been their only source, with pure elements left over, the same cells would give 1.88 J/m², or less if those elements reacted in turn"]}, "run_times": ["structure search with the learned potential PET-MAD, 2 runs (114 to 215 atoms): 564 to 1,257 s each on 16 vCPUs (AMD EPYC).", "r²SCAN relaxation in our DFT code, 2 runs (114 to 215 atoms): 85 to 368 s each on 16 vCPUs (AMD EPYC).", "r²SCAN single point in our DFT code (215 atoms): 1,307 s on 16 vCPUs (AMD EPYC).", "r²SCAN single point in our DFT code (114 atoms): 67 s on 16 vCPUs (AMD EPYC)."]}